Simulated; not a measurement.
{"what": "Modifying a surface, as before an etch: added O, on bare Nb(110)", "coverage": "3 O atoms in the cell, which is 3.3 per nm², or 1/4 for each (1×1) cell of the unreconstructed face", "series": "The coverage changes, through 1, 3, 4, 6, 9, 12, 18 and 24 in the cell.", "method": "Plane-wave PAW DFT in our DFT code, with a smooth cutoff centred on 570 eV, a shifted 3×4 mesh, a dipole correction, and Gaussian smearing of 0.2 eV, extrapolated to zero. Slabs and gases were relaxed in r²SCAN+rVV10. RPBE and rev-vdW-DF2 are single points on the r²SCAN+rVV10 structures and lattice, and of those only rev-vdW-DF2 has dispersion. The cell keeps the untreated lattice, so a modified layer can be strained. Energies have no zero-point, thermal or spin–orbit terms, and none is a barrier. Each slab's energy had a search for lower electronic states, spin-polarised ones included. Each gas is the lowest of a few shapes, in each functional's own lowest spin, which needn't be the measured ground state.", "starting_surface": "Nb₆₀, over 92.1 Å². The slab was cut from the bulk crystal, with 5 atomic layers. The lowest 2 are held at the bulk's places.", "search": "Basin hopping with short anneals, on the learned potentials PET-MAD-XS and PET-MAD-S (1.6), which have no spin, tried 7,506 structures, with the added atoms on the surface, in its bonds and beneath it. The lowest structures with other added elements were also tried here, first on a learned potential. The surface's own atoms could move, but none was added or lost. A structure didn't count if a molecule had come off, if two like added atoms had bonded, if one lay among the held atoms, or if it stood over 6 Å above the starting top. DFT calculated 16 of them and relaxed 8, with PET-MAD-S choosing the optimiser's steps. DFT ranked them without spin, apart from the few that had a search for lower states. The lowest in this cell needn't be the real surface's form, nor one that it can reach.", "known_errors": "This kind's check against measurements passed for structures, and missed for energies and levels. In r²SCAN+rVV10, 25 bond lengths of adatoms on metals, Si and Ge were off by a mean 1.3% (0.03 Å), and the commonest site was right in all 30 layers, though for I on Ni(100) the lowest structure was a rebuilt one, and not the measured overlayer. It overbound H, O, Cl and I on metals by a mean 12% of the bond to the free atom (0.41 eV in 14 cases, against a mark of 8%), and by 28% in the four with a halogen. On those 14, rev-vdW-DF2 erred by 12% and RPBE by 5%. They take the lowest calculated coverage, which can be below the measured one. In r²SCAN+rVV10, eight changes of a work function, ionisation energy or electron affinity were off by a mean 38% (0.51 eV, against a mark of 25%), and 11 of 12 measured signs were right. The largest error was 87% (2.6 eV), for O on diamond, where the search found a rebuilt layer that the real surface needn't have. Against nine measured enthalpies of reactions among main-group gases, the bare electronic energies were off by a mean 2% (0.16 eV) in r²SCAN+rVV10, 8% in RPBE, 5% in rev-vdW-DF2 and 2% in HSE06. Against four of tungsten's fluorides, which also lack spin–orbit coupling, r²SCAN+rVV10 overbound by a mean 7% (0.9 eV). Removal energies haven't been checked against measurements, and aren't etch rates. They can jump by several eV between coverages, with how well the hole heals. Of about 1,600 whose remaining atoms another calculation also reached, a fifth were over 10% lower with the rest in its lowest known form. RPBE's removal energies can be far below the others'. In one test each on Si, TiN and HfO₂, relaxing the slabs in RPBE at its own volume raised them by 1, 5 and 19% (up to 0.65 eV), which closed under a fifth of that difference. A second search, twice as hard and from another seed, ended over 0.05 eV a cell above or below the first in 3 of 78 plain overlayers, and in 33 of 76 rebuilt layers. Those 33 differed by a median 3% of the mean reaction energy (0.04 eV), and four by over 10%. On the same structures and one k-point, VASP differed from our DFT code by a mean 0.7% in both 173 reaction energies (0.01 eV) and 100 removal energies (0.03 eV).", "lowest_structure_in_r²SCAN+rVV10": "The added atoms lie on the surface, and break none of its back bonds.", "reaction_energies_eV (negative is downhill)": [{"reaction": "1/2 O₂(g) → O(surface)", "mean_from_the_starting_surface": {"r²SCAN+rVV10": -5.26, "RPBE": -4.52, "rev-vdW-DF2": -4.98}, "methods_on_its_sign": "they agree", "mean_from_1_to_3_in_the_cell": {"r²SCAN+rVV10": -5.31, "RPBE": -4.57, "rev-vdW-DF2": -5.03}}, {"reaction": "O(g) → O(surface)", "mean_from_the_starting_surface": {"r²SCAN+rVV10": -8.09, "RPBE": -7.42, "rev-vdW-DF2": -8.06}, "methods_on_its_sign": "they agree"}, {"reaction": "H₂O(g) → O(surface) + H₂(g)", "mean_from_the_starting_surface": {"r²SCAN+rVV10": -2.78, "RPBE": -2.16, "rev-vdW-DF2": -2.56}, "methods_on_its_sign": "they agree"}], "taking_off_an_atom": {"about": "The energy to take one atom of the surface into the gas, alone or with ligands from within 5 Å. PET-MAD-S ranked up to 12 unlike atoms that have enough within that reach, mostly with only their own and the nearest others, and DFT relaxed what the easiest of those left behind. That had no further search, so each value is an upper bound on its reaction's energy in this cell. A lone atom was taken from a modified site. Bonds and moves are net changes, since a like atom can drop into the hole. Only these products were tried.", "from_this_surface": [{"leaves_as": "Nb(g)", "its_unpaired_electrons_in_r²SCAN+rVV10": 5, "energy_eV": {"r²SCAN+rVV10": 8.15, "RPBE": 7.59, "rev-vdW-DF2": 8.64}, "methods_on_the_sign": "they agree", "bonds_cut": {"Nb–Nb": 6, "Nb–O": 1}, "net_bonds_gained_by_the_rest": {"Nb–O": 1}, "atoms_tried": 4, "largest_move_of_the_rest_Å": 1.31}, {"leaves_as": "NbO₂(g)", "its_unpaired_electrons_in_r²SCAN+rVV10": 1, "energy_eV": {"r²SCAN+rVV10": 9.84, "RPBE": 7.7, "rev-vdW-DF2": 9.09}, "methods_on_the_sign": "they agree", "bonds_cut": {"Nb–Nb": 6, "Nb–O": 6}, "its_ligands": "It had none of its 2 ligands, and took 2 from other atoms.", "atoms_tried": 9, "largest_move_of_the_rest_Å": 0.42, "with_the_rest_in_its_lowest_known_form": {"about": "Another calculation reached a lower structure of the remaining atoms, by taking Nb off the surface with added O (1 in the cell). Getting there from this one may take several hops, which weren't calculated.", "energy_eV": {"r²SCAN+rVV10": 9.65, "RPBE": 7.47, "rev-vdW-DF2": 8.89}}}], "from_the_starting_surface": [{"leaves_as": "Nb(g)", "its_unpaired_electrons_in_r²SCAN+rVV10": 5, "energy_eV": {"r²SCAN+rVV10": 8.08, "RPBE": 7.62, "rev-vdW-DF2": 8.63}, "methods_on_the_sign": "they agree", "bonds_cut": {"Nb–Nb": 6}, "atoms_tried": 2, "largest_move_of_the_rest_Å": 0.13}]}, "the_modified_layer": {"about": "All in r²SCAN+rVV10, as means over each group. For the surface's own atoms, two numbers are the values before and after the modification. Bonds are judged by distance. A back bond joins two of the starting surface's atoms, other than H and terminal groups, and counts as broken once it's 25% longer or another atom has gone into it. ICOHP (more negative for a stronger covalent bond, and not a bond energy) and the bond order ICOBI come from our DFT code's own, still provisional projection, and compare only between bonds of the same elements. Bader's charges are left out where their basins are in doubt. Löwdin's depend on the projection, and show only trends.", "added_atoms": [{"atoms": "3 O, bonded to 3 Nb", "height_over_those_Å": 1.02, "Bader_charge_e": -1.25, "Löwdin_charge_e": -0.64, "O–Nb": {"length_Å": 2.041, "range_Å": [1.99, 2.08], "ICOHP_eV": -4.47, "ICOBI": 0.6}}], "lowest_and_highest_added_atom_over_the_starting_top_Å": [1.17, 1.21], "mean_distance_to_the_nearest_like_added_atom_Å": {"O": 3.57}, "the_surface's_atoms": [{"atoms": "5 Nb, bonded to 1 O of the added atoms", "rise_Å": 0.09, "Bader_charge_e": [-0.11, 0.31], "change_of_Löwdin_charge_e": 0.25, "back_bonds_an_atom": {"before": 6.0, "kept": 6.0, "new": {"Nb": 0.4}}, "kept_back_bonds": {"to": "Nb", "length_Å": [2.827, 2.856], "ICOHP_eV": [-2.13, -1.9], "ICOBI": [0.602, 0.515]}}, {"atoms": "2 Nb, bonded to 2 O of the added atoms", "rise_Å": 0.28, "Bader_charge_e": [-0.1, 0.85], "change_of_Löwdin_charge_e": 0.55, "back_bonds_an_atom": {"before": 6.0, "kept": 6.0, "new": {"Nb": 1.0}}, "kept_back_bonds": {"to": "Nb", "length_Å": [2.827, 2.99], "ICOHP_eV": [-2.13, -1.43], "ICOBI": [0.602, 0.389]}}], "broken_back_bonds_in_the_cell": 0}, "levels_eV": {"work_function_before_and_after": {"r²SCAN+rVV10": [4.69, 4.39], "RPBE": [4.38, 4.13], "rev-vdW-DF2": [4.72, 4.53]}, "its_change": {"r²SCAN+rVV10": -0.3, "RPBE": -0.25, "rev-vdW-DF2": -0.19}}, "other_structures": {"others_that_r²SCAN+rVV10_relaxed_to_within_0.01_to_0.2_eV_a_cell": 2, "some_with_other_sites_or_bonds (which needn't be the next lowest)": [{"r²SCAN+rVV10_energy_above_this_one_eV_a_cell": 1.04, "added_atoms": "2 O bonded to 3 Nb; 1 O bonded to 6 Nb, with at least one of those over 0.6 Å above it. Broken bonds of the surface's own: 0."}]}, "structure": {"about": "Relaxed in r²SCAN+rVV10, in Cartesian Å, and without its 36 deepest atoms.", "cell": [[10.925, 0.0, 0.0], [-3.973, 8.427, 0.0], [0.0, 0.0, 29.0]], "added": ["O 0.59 6.26 12.43", "O 5.72 3.53 12.42", "O -1.63 3.47 12.39"], "others": ["Nb -0.52 4.89 11.50", "Nb 7.49 3.51 11.50", "Nb 4.56 2.24 11.32", "Nb 2.32 6.33 11.31", "Nb 4.94 5.10 11.31", "Nb -0.12 7.87 11.31", "Nb 10.04 1.87 11.30", "Nb 5.41 7.70 11.27", "Nb 1.55 0.73 11.27", "Nb 2.04 3.48 11.13", "Nb 6.94 0.64 11.13", "Nb -3.01 6.39 11.11", "Nb 0.50 2.80 9.01", "Nb 8.45 1.40 9.01", "Nb 5.44 0.03 9.00", "Nb 3.47 4.25 9.00", "Nb 5.97 2.83 8.99", "Nb 0.97 5.63 8.99", "Nb 3.95 7.04 8.99", "Nb 2.99 1.43 8.99", "Nb -1.98 4.21 8.98", "Nb -1.50 7.02 8.98", "Nb 6.46 5.62 8.98", "Nb -3.97 8.42 8.98"]}, "run_times": ["r²SCAN+rVV10 relaxation of the starting surface in our DFT code, with other functionals' single points (60 atoms): 4,044 s on 16 vCPUs (Intel Xeon).", "r²SCAN+rVV10 relaxations of a gas in our DFT code, with other functionals' single points, 6 runs (1 to 3 atoms): 29 to 966 s each on 8 vCPUs (AMD EPYC, Intel Xeon).", "relaxations with the treatment undone, on the learned potential PET-MAD-S (1.6): 14 s on 32 vCPUs (AMD EPYC).", "r²SCAN+rVV10 relaxations of the surfaces that products leave behind, in our DFT code, with other functionals' single points, 2 runs (59 to 62 atoms): 915 to 3,131 s each on 32 vCPUs (AMD EPYC, Intel Xeon).", "basin hopping on the learned potentials PET-MAD-XS and PET-MAD-S (1.6), 2 runs (63 atoms): 521 to 546 s each on 16 vCPUs (AMD EPYC).", "r²SCAN+rVV10 relaxations of a coverage's candidates in our DFT code, with other functionals' single points (63 atoms): 2,756 s on 32 vCPUs (AMD EPYC).", "relaxations with a learned potential, and not DFT, 2 runs (63 atoms): 1 to 2 s each on one shared H100."]}